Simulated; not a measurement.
{"material": "amorphous Si₄₆H₂₇C₁₄N₁₃ at 2.032 g/cm³", "nominal_atomic_percent": {"C": 14.0, "H": 27.0, "N": 13.0, "Si": 46.0}, "how_its_cells_were_made": "Learned potentials (NEPs) cooled 6 melts of about 123 atoms (starting temperature 3200 to 3600 K) at 7 to 7.9 K/ps, at the stated density. Of several coolings of each, the amorphous one of lowest energy was annealed by the learned potential PET-MAD. The amorphous ones were 2 from NEP89 and 4 from the NEP fitted to PBEsol. VASP, in r²SCAN+rVV10 without spin, then relaxed each glass's atoms at 0 K. Springs hindered gas molecules from forming while it was hot. The density is an input. So fast a quench leaves far more dangling bonds than a real film has, and the composition may really crystallise or unmix.", "remarks": ["Some of these results are doubtful; see the notes after them."], "cell": "Number 6 of 6. One cell's values scatter about the glass's.", "atoms_in_the_cell": {"C": 17, "H": 34, "N": 16, "Si": 57}, "structure": {"method": "A learned potential's quench, last relaxed in r²SCAN+rVV10 by our DFT code.", "cubic_cell_side_angstrom": 11.902, "positions_angstrom": {"C": [[2.31, 0.64, 6.64], [2.91, 7.15, 3.04], [0.37, 8.58, 3.47], [9.14, 5.33, 4.02], [4.03, 4.17, 7.47], [6.23, 7.22, 7.67], [3.06, 3.29, 7.18], [11.51, 5.87, 11.18], [0.76, 5.37, 4.3], [1.76, 1.25, 5.39], [2.23, 2.54, 8.12], [6.19, 6.06, 3.65], [1.8, 1.26, 7.87], [7.93, 6.66, 10.07], [4.0, 3.76, 11.28], [11.03, 6.86, 10.06], [4.98, 2.39, 2.59]], "H": [[11.43, 8.72, 4.18], [6.52, 5.02, 3.59], [1.59, 4.77, 4.68], [5.27, 7.49, 7.22], [8.14, 5.84, 9.37], [10.13, 5.78, 3.91], [6.82, 6.61, 4.33], [6.24, 2.25, 10.98], [1.99, 3.03, 9.06], [6.46, 6.19, 7.38], [3.66, 0.57, 3.79], [8.58, 5.55, 3.12], [0.38, 4.9, 3.39], [11.02, 6.34, 9.09], [1.13, 2.11, 5.64], [10.34, 5.1, 6.79], [0.49, 4.64, 8.95], [4.5, 2.64, 3.53], [2.52, 1.59, 4.69], [4.21, 2.07, 1.88], [4.57, 4.66, 6.67], [3.41, 4.46, 2.82], [2.88, 3.09, 6.13], [11.88, 5.39, 5.06], [5.43, 3.31, 2.19], [5.18, 6.07, 4.07], [6.99, 7.87, 7.21], [2.67, 5.31, 9.44], [11.78, 3.2, 6.68], [4.34, 4.39, 8.48], [8.64, 5.8, 4.87], [1.27, 8.33, 8.83], [11.7, 4.2, 1.43], [11.78, 7.65, 9.91]], "N": [[3.4, 9.31, 0.93], [4.78, 6.02, 1.14], [7.39, 7.16, 0.97], [6.8, 4.62, 11.74], [10.68, 4.24, 1.48], [2.42, 7.34, 10.93], [5.46, 8.54, 2.51], [1.98, 5.32, 0.93], [0.82, 8.14, 0.64], [9.14, 8.95, 11.31], [7.94, 9.73, 1.84], [4.99, 6.29, 10.17], [10.13, 7.46, 1.5], [4.99, 11.3, 5.68], [3.3, 9.96, 3.65], [5.83, 11.36, 3.03]], "Si": [[2.27, 3.91, 11.83], [10.98, 10.86, 1.32], [1.43, 7.1, 4.04], [3.29, 5.72, 2.05], [9.4, 7.79, 10.03], [11.37, 9.38, 6.73], [2.16, 8.88, 11.74], [5.99, 6.94, 2.02], [5.1, 5.18, 11.55], [8.59, 11.67, 4.57], [10.16, 2.7, 2.24], [10.22, 5.76, 0.68], [1.49, 8.34, 6.06], [6.71, 11.46, 6.06], [5.48, 9.57, 10.08], [3.71, 8.66, 2.55], [3.93, 11.75, 7.04], [6.66, 11.5, 9.59], [2.56, 8.16, 8.1], [4.47, 2.21, 10.55], [2.24, 10.86, 10.32], [9.52, 8.97, 8.03], [11.53, 8.57, 1.78], [8.31, 0.28, 11.07], [9.92, 10.52, 11.14], [8.91, 11.09, 2.33], [9.68, 0.26, 7.56], [7.64, 1.97, 4.67], [8.65, 8.35, 1.01], [11.66, 2.03, 10.72], [10.93, 10.79, 8.95], [0.0, 0.96, 2.24], [3.68, 10.08, 8.66], [6.36, 1.16, 2.84], [4.39, 11.23, 4.04], [7.95, 5.91, 11.78], [9.39, 3.48, 4.34], [6.95, 1.84, 6.95], [10.37, 3.63, 6.49], [3.4, 0.43, 11.69], [0.38, 4.28, 10.4], [9.29, 2.25, 10.28], [0.78, 0.41, 9.25], [8.16, 1.4, 1.34], [5.29, 1.27, 8.5], [1.49, 1.71, 0.6], [10.66, 11.34, 5.63], [9.01, 2.42, 7.95], [6.24, 7.34, 9.55], [1.63, 9.87, 4.24], [4.67, 10.32, 0.26], [7.46, 3.04, 11.6], [7.91, 10.66, 7.81], [1.2, 6.57, 0.01], [0.63, 0.1, 4.38], [6.21, 9.99, 1.98], [3.33, 6.6, 9.68]]}}, "density": {"method": "It's an input.", "g_per_cm3": 2.03}, "pressure": {"method": "The static pressure at that density, in r²SCAN+rVV10 by our DFT code.", "known_error": "It was within 1.5 GPa of VASP's in 19 films. It depends on the quench, and isn't a prediction of a deposited film's stress.", "gpa": -0.5}, "thermal_conductivity": {"method": "Calculated by the harmonic theory of Allen and Feldman, in r²SCAN+rVV10 without spin, by our plane-wave PAW DFT code. That relaxed the cell's atoms again at its volume, to 0.003 eV/Å, and found its force constants by perturbation theory, at 500 eV and the k-point (¼, ¼, ¼). They were interpolated to 4×4×4 wavevectors. The long-ranged forces of the Born charges are left out in this cell, where the filled and empty levels at that k-point, which may be a defect's, lie within 0.5 eV, and the levels there are smeared by 0.05 eV. A mode's diffusivity sums its couplings to the others by the heat flux, and we gave that sum's delta function a Gaussian's standard deviation of 1.3 meV, which is four spacings of the lower half of the modes. The modes have Bose–Einstein statistics, and the structure is frozen at every temperature. Anharmonicity, the long free paths of sound waves, any electrons' heat and a film's interfaces are left out.", "known_error": "It failed its check, and can read far too low. For 17 films of silicon nitride, silicon and carbon at room temperature, it gave a median 0.7 of the measured value, and 0.4 to 1.0 for eight in ten. It told them apart no better than one constant does. Hydrogenated silicon came out at a third of the measured value, and a bulk diamond-like carbon at under a tenth. Three carbon films read 0.8 to 1.5 at room temperature, and 0.4 to 0.9 at 100 K.", "cautions": ["Some of these results are doubtful; see the notes after them."], "at_300_k_w_per_m_k": 0.63, "along_x_y_and_z_at_300_k_w_per_m_k": [0.76, 0.552, 0.577], "by_temperature_w_per_m_k": {"100 K": 0.338, "150 K": 0.465, "200 K": 0.545, "250 K": 0.596, "300 K": 0.63, "400 K": 0.67, "500 K": 0.692, "600 K": 0.705}, "notes_on_the_results": {"cautions": ["In this cell, halving or doubling the Gaussian changes the value at 100 K by 12%."]}}, "notes_on_the_results": {"remarks": ["The cells together hold free molecules, which a real film might lose: 1 CH4."]}, "run_times": ["r²SCAN+rVV10 relaxation, perturbation theory and Allen–Feldman sums in our DFT code (124 atoms): 1,468 s on 16 vCPUs (AMD EPYC)."]}